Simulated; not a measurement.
{"formula": "Ni2Pt6Ga", "space_group": "C2/m", "property": "magnetic ground state among collinear orders", "method": {"name": "r²SCAN", "program": "dft", "known_error": "On metals of V to Ni other than oxides and halides in our tests, it told rightly whether a magnet has a net moment or is an antiferromagnet in 82 of 96, made strong magnets' net moments 14% too large on average, and gave moments to 13 of 22 that have no magnetic order. Its competing phases and elements may have used any of our builds. Put on one zero, their energies agreed within 0.13 meV per atom in nine of ten, but about one magnetic run in fifty ended in another state."}, "notes": ["The moments are spins alone, and a site's is that within a sphere whose radius is about 0.4 of its atom's shortest bond.", "A label such as Pt1 counts that element's sites, in the structure's order.", "The values with spin–orbit coupling rest on a further run, with no atom moved and the spins started along c. All the others leave it out.", "Moments that are too large can reverse the polarisation's sign, as they do in iron.", "In our tests r²SCAN made most magnetic metals' net moments too large, a few by over half. A weak moment can be several times too large, and even a large one may not be real."], "caution": "Some of these results are doubtful; see the notes after them.", "values": {"magnetic_order": "ferromagnetic", "kind_of_order_is_decided_in_this_method": true, "net_moment_μB_per_formula_unit": 2.68, "magnetisation_T": 0.24, "site_moments_μB": {"Ni": 1.01, "Pt1": 0.17, "Pt2": 0.14, "Pt3": 0.11}, "spin_polarisation_at_fermi_level_percent": -26, "with_spin_orbit": {"sizes_of_spin_moments_μB": {"Ni": 0.97, "Pt": 0.14}, "net_spin_moment_μB_per_formula_unit": 2.6}, "without_it_on_the_same_k_points": {"sizes_of_spin_moments_μB": {"Ni": 1.01, "Pt": 0.14}, "net_spin_moment_μB_per_formula_unit": 2.71}, "list_of_orders": [{"order": "parallel spins", "energy_meV_per_magnetic_atom": 0}, {"order": "spins opposed in none of the Ni–Ni pairs at 3.89 Å, all at 4.11 Å, none at 4.61 Å and 1/3 at 4.66 Å", "energy_meV_per_magnetic_atom": 4.7}, {"order": "spins opposed in none of the Ni–Ni pairs at 3.89 Å, none at 4.11 Å, none at 4.61 Å and all at 4.66 Å", "energy_meV_per_magnetic_atom": 8.4}, {"order": "spins opposed in none of the Ni–Ni pairs at 3.89 Å, none at 4.11 Å, all at 4.61 Å and none at 4.66 Å", "energy_meV_per_magnetic_atom": 12.7}, {"order": "spins opposed in all of the Ni–Ni pairs at 3.89 Å, all at 4.11 Å, half at 4.61 Å and half at 4.66 Å", "energy_meV_per_magnetic_atom": 15.8}]}, "structure": {"cell": {"a": 8.481, "b": 3.894, "c": 8.064, "beta": 105.42}, "sites": [["Ni", "4i", 0.3237, 0, 0.7689], ["Pt", "4i", 0.0057, 0, 0.3179], ["Pt", "4i", 0.3362, 0, 0.4466], ["Pt", "4i", 0.339, 0, 0.1004], ["Ga", "2a", 0, 0, 0]], "relaxed_in": "r²SCAN", "starting_structure": "a calculated one from the Alexandria database"}, "ground_state": {"method": "r²SCAN", "program": "dft", "energy_above_hull_meV_per_atom": 26}, "notes_on_the_results": {"notes": ["By their coarse meshes of k-points, the list's energies can be several meV off.", "The polarisation is averaged over about 0.1 eV, and is negative since it favours the minority spin.", "Another structure of this formula, one from Alexandria in space group P4_2/mnm, lies 9 meV per atom below the crystal.", "This is the lowest state found from 14 collinear starts. The list's distances and energies, per Ni, are from rougher runs with fewer k-points, on the structure relaxed from parallel spins. With the two compared states relaxed and with the full k-points, the best other state lies 4.5 meV per Ni higher. The list leaves out further states, from +19.3 up."]}}